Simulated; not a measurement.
{"formula": "Li5OsO5", "space_group": "C2/m", "property": "band gap", "method": {"name": "HSE06, without phonons or spin–orbit coupling", "program": "dft", "known_error": "In our one test on a magnet of a 4d or 5d metal HSE06's gap was about 2 eV wider than the measured one, and in 44 magnetic insulators of 3d metals it missed by 0.7 eV on average."}, "notes": ["Whether the gap is direct is judged in the zone of the magnetic cell, which is twice as large as the crystal's primitive cell and folds its bands.", "Excitations within a partly filled d shell can absorb light far below this gap.", "Spin–orbit coupling, which is left out, may change this gap.", "The remaining notes are on the crystal's structure and ground state.", "The magnetic orders were compared without spin–orbit coupling, which is strong on Os, and can change which is lowest.", "r²SCAN can choose the wrong magnetic order, or give one to a crystal that really has none."], "values": {"band_gap_eV": 2.73, "gap_type": "direct", "least_direct_gap_eV": 2.73, "band_gap_with_spin_orbit_eV": null}, "structure": {"cell": {"a": 9.688, "b": 3.847, "c": 5.792, "beta": 108.29}, "sites": [["Li", "2a", 0, 0, 0], ["Li", "4i", 0.2862, 0, 0.1522], ["Li", "4i", 0.305, 0, 0.6403], ["Os", "2c", 0, 0, 0.5], ["O", "2d", 0, 0.5, 0.5], ["O", "4i", 0.1457, 0, 0.3257], ["O", "4i", 0.1539, 0, 0.8191]], "relaxed_in": "r²SCAN", "starting_structure": "a calculated one, made by putting other elements into a structure from the Materials Project or the Crystallography Open Database and relaxing it with the learned potential PET-OMat"}, "ground_state": {"method": "r²SCAN", "program": "dft", "energy_above_hull_meV_per_atom": 0, "band_gap_eV": 1.39, "band_gap_with_spin_orbit_eV": 1.21, "magnetic_order": "antiferromagnetic"}, "notes_on_the_results": {"notes": ["HSE06 with spin–orbit coupling isn't set up here for magnets. The change that the coupling makes in r²SCAN would leave a gap of 2.55 eV, but what it does to this partly filled shell there needn't hold in HSE06."]}, "run_times": {"this_property": ["HSE06 single point with band energies (22 atoms, 36 k-points, bands at 6 k-points, spin-polarised): 41 s on 16 vCPUs (Intel Xeon)."]}}